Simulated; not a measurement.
{"formula": "Ba4In6O13", "space_group": "Iba2", "property": "Raman spectrum", "method": {"name": "harmonic modes at Γ, from force constants, Born charges and Raman tensors by perturbation theory in r²SCAN, with Placzek's formula for a powder's areas at 532 nm and 300 K, off resonance", "program": "The DFT code, with our own scripts for the modes, their symmetries and their areas", "known_error": "In our tests on 40 insulators, half of 110 measured Raman lines were met within 1.4%, and nine in ten within 7%; the line of largest area was the one that is measured strongest in 8 of 10 crystals (whose spectra we took from memory), and no efficiency was set against a measured one."}, "notes": ["Strongest means of largest area. Widths aren't calculated, and a narrow line may stand taller.", "Only a few kinds of bond are examined in naming a mode's motion, so it may also stretch others.", "Polar modes are given at their transverse frequencies, with only the Raman area that is scattered within about 15 cm⁻¹ of those. Their longitudinal and oblique waves scatter at other frequencies, and are left out of the lines, the total and the shares.", "The remaining notes are on the crystal's structure and ground state.", "The gap of an oxide of Zn, Cd, In or tetravalent Sn in r²SCAN is often half the real one."], "caution": "Some of these results are doubtful; see the notes after them.", "values": {"lines_allowed_by_symmetry": 135, "strongest_line_cm-1": 616, "strongest_line_percent_of_area": 39, "strongest_line_efficiency_1e-9_per_cm_per_sr": 390, "total_efficiency_1e-9_per_cm_per_sr": 1000, "lines": [{"frequency_cm-1": 53, "symmetry": "A1", "area_percent_of_strongest": 5, "kinetic_energy_and_motion": "Ba 65%, In 29%"}, {"frequency_cm-1": 54, "symmetry": "B1", "area_percent_of_strongest": "<1", "kinetic_energy_and_motion": "Ba 50%, In 41%"}, {"frequency_cm-1": 61, "symmetry": "A1", "area_percent_of_strongest": 4, "kinetic_energy_and_motion": "In 71%, O 18%"}, {"frequency_cm-1": 66, "symmetry": "B2", "area_percent_of_strongest": "<1", "kinetic_energy_and_motion": "In 39%, Ba 31%, O 30%"}, {"frequency_cm-1": 67, "symmetry": "B1", "area_percent_of_strongest": "<1", "kinetic_energy_and_motion": "In 48%, Ba 44%"}, {"frequency_cm-1": 69, "symmetry": "A1", "area_percent_of_strongest": 1, "kinetic_energy_and_motion": "In 55%, Ba 32%"}, {"frequency_cm-1": 71, "symmetry": "B1", "area_percent_of_strongest": "<1", "kinetic_energy_and_motion": "In 67%, Ba 19%"}, {"frequency_cm-1": 73, "symmetry": "A2", "area_percent_of_strongest": "<1", "kinetic_energy_and_motion": "Ba 95%"}, {"frequency_cm-1": 77, "symmetry": "B2", "area_percent_of_strongest": "<1", "kinetic_energy_and_motion": "Ba 84%"}, {"frequency_cm-1": 78, "symmetry": "A2", "area_percent_of_strongest": "<1", "kinetic_energy_and_motion": "Ba 81%"}, {"frequency_cm-1": 81, "symmetry": "A1", "area_percent_of_strongest": 2, "kinetic_energy_and_motion": "Ba 68%, In 20%"}, {"frequency_cm-1": 83, "symmetry": "A2", "area_percent_of_strongest": "<1", "kinetic_energy_and_motion": "Ba 43%, In 42%"}, {"frequency_cm-1": 85, "symmetry": "B2", "area_percent_of_strongest": "<1", "kinetic_energy_and_motion": "Ba 78%, In 19%"}, {"frequency_cm-1": 86, "symmetry": "B1", "area_percent_of_strongest": "<1", "kinetic_energy_and_motion": "Ba 47%, In 46%"}, {"frequency_cm-1": 88, "symmetry": "B2", "area_percent_of_strongest": "<1", "kinetic_energy_and_motion": "Ba 54%, In 31%"}, {"frequency_cm-1": 91, "symmetry": "A1", "area_percent_of_strongest": "<1", "kinetic_energy_and_motion": "Ba 70%, In 16%"}, {"frequency_cm-1": 92, "symmetry": "A2", "area_percent_of_strongest": "<1", "kinetic_energy_and_motion": "Ba 93%"}, {"frequency_cm-1": 92, "symmetry": "B2", "area_percent_of_strongest": "<1", "kinetic_energy_and_motion": "In 56%, Ba 33%"}, {"frequency_cm-1": 92, "symmetry": "B1", "area_percent_of_strongest": "<1", "kinetic_energy_and_motion": "Ba 64%, In 30%"}, {"frequency_cm-1": 95, "symmetry": "B1", "area_percent_of_strongest": "<1", "kinetic_energy_and_motion": "Ba 64%, In 24%"}, {"frequency_cm-1": 100, "symmetry": "A1", "area_percent_of_strongest": "<1", "kinetic_energy_and_motion": "Ba 60%, In 28%"}, {"frequency_cm-1": 101, "symmetry": "B2", "area_percent_of_strongest": "<1", "kinetic_energy_and_motion": "Ba 51%, In 41%"}, {"frequency_cm-1": 105, "symmetry": "A2", "area_percent_of_strongest": "<1", "kinetic_energy_and_motion": "Ba 81%"}, {"frequency_cm-1": 106, "symmetry": "B2", "area_percent_of_strongest": "<1", "kinetic_energy_and_motion": "Ba 42%, In 37%, O 21%"}, {"frequency_cm-1": 109, "symmetry": "A2", "area_percent_of_strongest": "<1", "kinetic_energy_and_motion": "In 56%, Ba 40%"}, {"frequency_cm-1": 114, "symmetry": "B1", "area_percent_of_strongest": "<1", "kinetic_energy_and_motion": "Ba 58%, In 28%"}, {"frequency_cm-1": 115, "symmetry": "A1", "area_percent_of_strongest": "<1", "kinetic_energy_and_motion": "O 55%, Ba 36%"}, {"frequency_cm-1": 116, "symmetry": "A2", "area_percent_of_strongest": "<1", "kinetic_energy_and_motion": "Ba 56%, In 41%"}, {"frequency_cm-1": 116, "symmetry": "B1", "area_percent_of_strongest": "<1", "kinetic_energy_and_motion": "Ba 49%, In 37%"}, {"frequency_cm-1": 116, "symmetry": "B2", "area_percent_of_strongest": "<1", "kinetic_energy_and_motion": "Ba 55%, In 36%"}, {"frequency_cm-1": 120, "symmetry": "A2", "area_percent_of_strongest": "<1", "kinetic_energy_and_motion": "In 72%, Ba 23%"}, {"frequency_cm-1": 121, "symmetry": "A1", "area_percent_of_strongest": 1, "kinetic_energy_and_motion": "Ba 39%, In 37%, O 24%"}, {"frequency_cm-1": 124, "symmetry": "B2", "area_percent_of_strongest": "<1", "kinetic_energy_and_motion": "In 70%, Ba 24%"}, {"frequency_cm-1": 124, "symmetry": "B1", "area_percent_of_strongest": "<1", "kinetic_energy_and_motion": "Ba 72%, In 18%"}, {"frequency_cm-1": 132, "symmetry": "B1", "area_percent_of_strongest": "<1", "kinetic_energy_and_motion": "In 52%, Ba 33%, O 15%"}, {"frequency_cm-1": 133, "symmetry": "B1", "area_percent_of_strongest": "<1", "kinetic_energy_and_motion": "In 61%, O 20%, Ba 19%"}, {"frequency_cm-1": 134, "symmetry": "A2", "area_percent_of_strongest": "<1", "kinetic_energy_and_motion": "In 78%"}, {"frequency_cm-1": 136, "symmetry": "A1", "area_percent_of_strongest": "<1", "kinetic_energy_and_motion": "Ba 40%, In 37%, O 23%"}, {"frequency_cm-1": 137, "symmetry": "B2", "area_percent_of_strongest": "<1", "kinetic_energy_and_motion": "In 73%, Ba 17%"}, {"frequency_cm-1": 142, "symmetry": "A1", "area_percent_of_strongest": 1, "kinetic_energy_and_motion": "In 45%, Ba 37%, O 18%"}, {"frequency_cm-1": 146, "symmetry": "A1", "area_percent_of_strongest": "<1", "kinetic_energy_and_motion": "Ba 56%, In 31%"}, {"frequency_cm-1": 148, "symmetry": "A2", "area_percent_of_strongest": 1, "kinetic_energy_and_motion": "In 50%, O 33%, Ba 18%"}, {"frequency_cm-1": 150, "symmetry": "B1", "area_percent_of_strongest": "<1", "kinetic_energy_and_motion": "O 81%"}, {"frequency_cm-1": 152, "symmetry": "B2", "area_percent_of_strongest": "<1", "kinetic_energy_and_motion": "In 40%, O 33%, Ba 27%"}, {"frequency_cm-1": 153, "symmetry": "A2", "area_percent_of_strongest": "<1", "kinetic_energy_and_motion": "O 61%, In 29%"}, {"frequency_cm-1": 155, "symmetry": "B1", "area_percent_of_strongest": "<1", "kinetic_energy_and_motion": "In 70%, O 20%"}, {"frequency_cm-1": 159, "symmetry": "A1", "area_percent_of_strongest": "<1", "kinetic_energy_and_motion": "O 56%, In 35%"}, {"frequency_cm-1": 162, "symmetry": "B2", "area_percent_of_strongest": 1, "kinetic_energy_and_motion": "O 67%, In 23%"}, {"frequency_cm-1": 165, "symmetry": "A2", "area_percent_of_strongest": 4, "kinetic_energy_and_motion": "O 55%, In 39%"}, {"frequency_cm-1": 166, "symmetry": "B2", "area_percent_of_strongest": "<1", "kinetic_energy_and_motion": "In 45%, O 40%, Ba 16%"}, {"frequency_cm-1": 168, "symmetry": "A1", "area_percent_of_strongest": 3, "kinetic_energy_and_motion": "O 48%, In 46%"}, {"frequency_cm-1": 173, "symmetry": "B2", "area_percent_of_strongest": "<1", "kinetic_energy_and_motion": "In 59%, O 37%"}, {"frequency_cm-1": 174, "symmetry": "A2", "area_percent_of_strongest": 6, "kinetic_energy_and_motion": "O 61%, In 37%"}, {"frequency_cm-1": 176, "symmetry": "B1", "area_percent_of_strongest": "<1", "kinetic_energy_and_motion": "O 74%, In 24%"}, {"frequency_cm-1": 178, "symmetry": "A2", "area_percent_of_strongest": "<1", "kinetic_energy_and_motion": "In 51%, O 43%"}, {"frequency_cm-1": 178, "symmetry": "A1", "area_percent_of_strongest": 1, "kinetic_energy_and_motion": "O 72%, In 24%"}, {"frequency_cm-1": 181, "symmetry": "B1", "area_percent_of_strongest": "<1", "kinetic_energy_and_motion": "O 71%, In 25%"}, {"frequency_cm-1": 183, "symmetry": "A1", "area_percent_of_strongest": 1, "kinetic_energy_and_motion": "In 60%, O 30%"}, {"frequency_cm-1": 185, "symmetry": "B1", "area_percent_of_strongest": "<1", "kinetic_energy_and_motion": "In 62%, O 32%"}, {"frequency_cm-1": 185, "symmetry": "B2", "area_percent_of_strongest": 3, "kinetic_energy_and_motion": "O 81%"}, {"frequency_cm-1": 187, "symmetry": "A2", "area_percent_of_strongest": 1, "kinetic_energy_and_motion": "In 69%, O 28%"}, {"frequency_cm-1": 191, "symmetry": "B1", "area_percent_of_strongest": "<1", "kinetic_energy_and_motion": "O 81%, In 17%"}, {"frequency_cm-1": 192, "symmetry": "A2", "area_percent_of_strongest": "<1", "kinetic_energy_and_motion": "O 59%, In 30%"}, {"frequency_cm-1": 196, "symmetry": "B2", "area_percent_of_strongest": "<1", "kinetic_energy_and_motion": "O 82%, In 17%"}, {"frequency_cm-1": 197, "symmetry": "A1", "area_percent_of_strongest": 1, "kinetic_energy_and_motion": "O 70%, In 29%"}, {"frequency_cm-1": 199, "symmetry": "B2", "area_percent_of_strongest": 3, "kinetic_energy_and_motion": "O 44%, In 42%"}, {"frequency_cm-1": 199, "symmetry": "A1", "area_percent_of_strongest": 2, "kinetic_energy_and_motion": "O 58%, In 37%"}, {"frequency_cm-1": 205, "symmetry": "A2", "area_percent_of_strongest": "<1", "kinetic_energy_and_motion": "O 68%, In 30%"}, {"frequency_cm-1": 206, "symmetry": "A1", "area_percent_of_strongest": 2, "kinetic_energy_and_motion": "In 50%, O 48%"}, {"frequency_cm-1": 214, "symmetry": "A2", "area_percent_of_strongest": "<1", "kinetic_energy_and_motion": "O 78%, In 18%"}, {"frequency_cm-1": 219, "symmetry": "B1", "area_percent_of_strongest": "<1", "kinetic_energy_and_motion": "O 80%, In 20%"}, {"frequency_cm-1": 220, "symmetry": "A2", "area_percent_of_strongest": "<1", "kinetic_energy_and_motion": "In 79%, O 19%"}, {"frequency_cm-1": 227, "symmetry": "B1", "area_percent_of_strongest": "<1", "kinetic_energy_and_motion": "O 88%"}, {"frequency_cm-1": 228, "symmetry": "B2", "area_percent_of_strongest": "<1", "kinetic_energy_and_motion": "In 53%, O 43%"}, {"frequency_cm-1": 231, "symmetry": "B2", "area_percent_of_strongest": "<1", "kinetic_energy_and_motion": "O 61%, In 37%"}, {"frequency_cm-1": 231, "symmetry": "A2", "area_percent_of_strongest": "<1", "kinetic_energy_and_motion": "O 67%, In 31%"}, {"frequency_cm-1": 235, "symmetry": "A1", "area_percent_of_strongest": 2, "kinetic_energy_and_motion": "O 68%, In 32%"}, {"frequency_cm-1": 238, "symmetry": "A1", "area_percent_of_strongest": "<1", "kinetic_energy_and_motion": "O 85%"}, {"frequency_cm-1": 241, "symmetry": "A2", "area_percent_of_strongest": "<1", "kinetic_energy_and_motion": "In 49%, O 48%"}, {"frequency_cm-1": 242, "symmetry": "B2", "area_percent_of_strongest": "<1", "kinetic_energy_and_motion": "O 68%, In 31%"}, {"frequency_cm-1": 249, "symmetry": "B1", "area_percent_of_strongest": "<1", "kinetic_energy_and_motion": "O 94%"}, {"frequency_cm-1": 254, "symmetry": "B1", "area_percent_of_strongest": "<1", "kinetic_energy_and_motion": "O 88%"}, {"frequency_cm-1": 257, "symmetry": "A1", "area_percent_of_strongest": "<1", "kinetic_energy_and_motion": "O 95%"}, {"frequency_cm-1": 259, "symmetry": "B2", "area_percent_of_strongest": "<1", "kinetic_energy_and_motion": "O 93%"}, {"frequency_cm-1": 263, "symmetry": "A2", "area_percent_of_strongest": "<1", "kinetic_energy_and_motion": "O 92%"}, {"frequency_cm-1": 272, "symmetry": "B1", "area_percent_of_strongest": "<1", "kinetic_energy_and_motion": "In 75%, O 19%"}, {"frequency_cm-1": 273, "symmetry": "A1", "area_percent_of_strongest": "<1", "kinetic_energy_and_motion": "In 73%, O 20%"}, {"frequency_cm-1": 274, "symmetry": "B1", "area_percent_of_strongest": "<1", "kinetic_energy_and_motion": "O 86%"}, {"frequency_cm-1": 275, "symmetry": "A2", "area_percent_of_strongest": "<1", "kinetic_energy_and_motion": "O 85%"}, {"frequency_cm-1": 276, "symmetry": "B2", "area_percent_of_strongest": "<1", "kinetic_energy_and_motion": "O 91%"}, {"frequency_cm-1": 284, "symmetry": "B2", "area_percent_of_strongest": "<1", "kinetic_energy_and_motion": "O 89%"}, {"frequency_cm-1": 298, "symmetry": "A1", "area_percent_of_strongest": "<1", "kinetic_energy_and_motion": "O 94%"}, {"frequency_cm-1": 316, "symmetry": "A1", "area_percent_of_strongest": 6, "kinetic_energy_and_motion": "O 85%, In 15%; stretches In–O"}, {"frequency_cm-1": 324, "symmetry": "B1", "area_percent_of_strongest": 2, "kinetic_energy_and_motion": "O 94%"}, {"frequency_cm-1": 331, "symmetry": "A2", "area_percent_of_strongest": "<1", "kinetic_energy_and_motion": "O 97%; stretches In–O"}, {"frequency_cm-1": 336, "symmetry": "A1", "area_percent_of_strongest": "<1", "kinetic_energy_and_motion": "O 91%; stretches In–O"}, {"frequency_cm-1": 345, "symmetry": "B2", "area_percent_of_strongest": "<1", "kinetic_energy_and_motion": "O 96%"}, {"frequency_cm-1": 351, "symmetry": "B1", "area_percent_of_strongest": "<1", "kinetic_energy_and_motion": "O 91%; stretches In–O"}, {"frequency_cm-1": 357, "symmetry": "B2", "area_percent_of_strongest": "<1", "kinetic_energy_and_motion": "O 95%"}, {"frequency_cm-1": 363, "symmetry": "A2", "area_percent_of_strongest": "<1", "kinetic_energy_and_motion": "O 95%"}, {"frequency_cm-1": 363, "symmetry": "A1", "area_percent_of_strongest": 1, "kinetic_energy_and_motion": "O 92%; stretches In–O"}, {"frequency_cm-1": 377, "symmetry": "B2", "area_percent_of_strongest": "<1", "kinetic_energy_and_motion": "O 95%; stretches In–O"}, {"frequency_cm-1": 381, "symmetry": "B1", "area_percent_of_strongest": "<1", "kinetic_energy_and_motion": "O 99%"}, {"frequency_cm-1": 392, "symmetry": "B2", "area_percent_of_strongest": "<1", "kinetic_energy_and_motion": "O 97%; stretches In–O"}, {"frequency_cm-1": 403, "symmetry": "B1", "area_percent_of_strongest": 4, "kinetic_energy_and_motion": "O 98%; stretches In–O"}, {"frequency_cm-1": 416, "symmetry": "A2", "area_percent_of_strongest": "<1", "kinetic_energy_and_motion": "O 98%; stretches In–O"}, {"frequency_cm-1": 416, "symmetry": "A1", "area_percent_of_strongest": 6, "kinetic_energy_and_motion": "O 96%; stretches In–O"}, {"frequency_cm-1": 444, "symmetry": "B1", "area_percent_of_strongest": "<1", "kinetic_energy_and_motion": "O 94%; stretches In–O"}, {"frequency_cm-1": 460, "symmetry": "A2", "area_percent_of_strongest": "<1", "kinetic_energy_and_motion": "O 95%; stretches In–O"}, {"frequency_cm-1": 460, "symmetry": "A1", "area_percent_of_strongest": "<1", "kinetic_energy_and_motion": "O 100%; stretches In–O"}, {"frequency_cm-1": 473, "symmetry": "A2", "area_percent_of_strongest": "<1", "kinetic_energy_and_motion": "O 96%; stretches In–O"}, {"frequency_cm-1": 481, "symmetry": "B1", "area_percent_of_strongest": "<1", "kinetic_energy_and_motion": "O 93%; stretches In–O"}, {"frequency_cm-1": 488, "symmetry": "B2", "area_percent_of_strongest": "<1", "kinetic_energy_and_motion": "O 91%; stretches In–O"}, {"frequency_cm-1": 506, "symmetry": "B2", "area_percent_of_strongest": 2, "kinetic_energy_and_motion": "O 90%; stretches In–O"}, {"frequency_cm-1": 510, "symmetry": "A1", "area_percent_of_strongest": 9, "kinetic_energy_and_motion": "O 94%; stretches In–O"}, {"frequency_cm-1": 522, "symmetry": "A2", "area_percent_of_strongest": "<1", "kinetic_energy_and_motion": "O 93%; stretches In–O"}, {"frequency_cm-1": 526, "symmetry": "B1", "area_percent_of_strongest": "<1", "kinetic_energy_and_motion": "O 91%; stretches In–O"}, {"frequency_cm-1": 530, "symmetry": "B2", "area_percent_of_strongest": "<1", "kinetic_energy_and_motion": "O 95%; stretches In–O"}, {"frequency_cm-1": 536, "symmetry": "A2", "area_percent_of_strongest": "<1", "kinetic_energy_and_motion": "O 92%; stretches In–O"}, {"frequency_cm-1": 544, "symmetry": "A1", "area_percent_of_strongest": 6, "kinetic_energy_and_motion": "O 95%; stretches In–O"}, {"frequency_cm-1": 550, "symmetry": "B2", "area_percent_of_strongest": "<1", "kinetic_energy_and_motion": "O 94%; stretches In–O"}, {"frequency_cm-1": 552, "symmetry": "A2", "area_percent_of_strongest": "<1", "kinetic_energy_and_motion": "O 98%; stretches In–O"}, {"frequency_cm-1": 566, "symmetry": "A2", "area_percent_of_strongest": "<1", "kinetic_energy_and_motion": "O 95%; stretches In–O"}, {"frequency_cm-1": 574, "symmetry": "B1", "area_percent_of_strongest": "<1", "kinetic_energy_and_motion": "O 94%; stretches In–O"}, {"frequency_cm-1": 577, "symmetry": "B2", "area_percent_of_strongest": "<1", "kinetic_energy_and_motion": "O 98%; stretches In–O"}, {"frequency_cm-1": 578, "symmetry": "A2", "area_percent_of_strongest": "<1", "kinetic_energy_and_motion": "O 98%; stretches In–O"}, {"frequency_cm-1": 588, "symmetry": "B2", "area_percent_of_strongest": "<1", "kinetic_energy_and_motion": "O 95%; stretches In–O"}, {"frequency_cm-1": 594, "symmetry": "A1", "area_percent_of_strongest": 51, "kinetic_energy_and_motion": "O 94%; stretches In–O"}, {"frequency_cm-1": 595, "symmetry": "B1", "area_percent_of_strongest": 1, "kinetic_energy_and_motion": "O 99%; stretches In–O"}, {"frequency_cm-1": 616, "symmetry": "A1", "area_percent_of_strongest": 100, "kinetic_energy_and_motion": "O 93%; stretches In–O"}, {"frequency_cm-1": 644, "symmetry": "A1", "area_percent_of_strongest": "<1", "kinetic_energy_and_motion": "O 93%; stretches In–O"}, {"frequency_cm-1": 651, "symmetry": "B1", "area_percent_of_strongest": "<1", "kinetic_energy_and_motion": "O 93%; stretches In–O"}, {"frequency_cm-1": 710, "symmetry": "B2", "area_percent_of_strongest": "<1", "kinetic_energy_and_motion": "O 95%; stretches In–O"}, {"frequency_cm-1": 727, "symmetry": "A2", "area_percent_of_strongest": "<1", "kinetic_energy_and_motion": "O 95%; stretches In–O"}, {"frequency_cm-1": 730, "symmetry": "B1", "area_percent_of_strongest": "<1", "kinetic_energy_and_motion": "O 100%; stretches In–O"}], "optical_modes_by_where_symmetry_allows_them": {"Raman": "34A2", "Raman and infrared": "33A1 + 34B1 + 34B2"}, "mean_electronic_permittivity": 4.34}, "structure": {"cell": {"a": 11.88, "b": 21.009, "c": 5.822}, "sites": [["Ba", "8c", 0.1234, 0.3362, 0], ["Ba", "8c", 0.1313, 0.1559, 0.007], ["In", "8c", 0.1061, 0.4523, 0.5023], ["In", "8c", 0.124, 0.2471, 0.5014], ["In", "8c", 0.1284, 0.0368, 0.5635], ["O", "4a", 0, 0, 0.2895], ["O", "8c", 0.0035, 0.2404, 0.7581], ["O", "8c", 0.0774, 0.4545, 0.8696], ["O", "8c", 0.117, 0.3547, 0.4813], ["O", "8c", 0.1322, 0.1319, 0.4981], ["O", "8c", 0.2195, 0.0351, 0.8968], ["O", "8c", 0.2492, 0.2472, 0.2497]], "relaxed_in": "r²SCAN", "starting_structure": "a calculated one from the Materials Project"}, "ground_state": {"method": "r²SCAN", "program": "dft", "energy_above_hull_meV_per_atom": 32, "magnetic_order": "none"}, "notes_on_the_results": {"notes": ["In the vibration at 616 cm⁻¹, with the largest move of an atom taken as 0.1 Å, the first-order changes of length include −0.10 to +0.11 Å for In–O (2.04 to 2.42 Å long, and changing most at 2.06) and −0.02 to 0.00 Å for Ba–O (2.65 to 3.17 Å long, and changing most at 2.83).", "For the three strongest lines, the sites with at least 15% of the kinetic energy are: O4 (69%) in the A1 line at 616 cm⁻¹; O5 (55%) and O6 (37%) in the A1 line at 594 cm⁻¹; O3 (36%) and O6 (34%) in the A1 line at 510 cm⁻¹. An element's sites are numbered in the structure's order.", "With a least direct gap of only 0.88 eV in r²SCAN, the Raman strengths are rough, and in our test a gap of 1.2 eV gave ZnO the wrong strongest line. They grow fast as a gap narrows, so any error in the gap shows in them, and a laser of 2.33 eV that is near the real gap, or above it, gives other strengths, by resonance.", "A separate calculation of its harmonic spectrum, by frozen waves, found no imaginary mode at its own wavevectors."]}, "run_times": {"this_property": ["r²SCAN DFPT Γ-point phonons, permittivity and Born charges with their ground state (46 atoms, 40 k-points, 80-point k-mesh for the density and further k-points of its own for the field's response): 24 min on 16 vCPUs (AMD EPYC).", "r²SCAN DFPT Raman tensors and χ⁽²⁾ with their ground state (46 atoms, 16 k-points, 128-point k-mesh for the density and further k-points of its own for the field's response): 70 min on 16 vCPUs (AMD EPYC).", "Together these used 25 vCPU-hours."]}}